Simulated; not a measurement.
{"formula": "Ca2Fe3Sb(PO4)6", "space_group": "R3", "property": "band gap and magnetic moments under pressure", "method": {"name": "r²SCAN+U (U = 2.5 eV on Fe), from cells of slightly less and more volume with the shape and atoms relaxed, at 0 K", "program": "dft", "known_error": "In our tests of r²SCAN on nine mostly stiff crystals without moments, the gap's dE/d ln V was on average 1.0 eV from the measured one and its dE/dP 7 meV per GPa, though a soft crystal's error per GPa can be many times that, and those tests say nothing of a magnet's slopes."}, "notes": ["The slopes leave out spin–orbit coupling, which can change them.", "The remaining notes are on the crystal's structure and ground state.", "In our tests on oxides, the gap in r²SCAN with a U missed measured ones by 0.5 eV on average, and was about as often too wide as too narrow.", "r²SCAN+U can choose the wrong magnetic order, or give one to a crystal that really has none."], "structure": {"cell": {"a": 8.589, "c": 21.857}, "sites": [["Ca", "3a", 0, 0, -0.0007], ["Ca", "3a", 0, 0, 0.4941], ["Fe", "3a", 0, 0, 0.1422], ["Fe", "3a", 0, 0, 0.3468], ["Fe", "3a", 0, 0, 0.6404], ["Sb", "3a", 0, 0, 0.8478], ["P", "9b", 0.001, 0.2908, 0.2436], ["P", "9b", 0.0418, 0.6689, 0.4096], ["O", "9b", 0.0105, 0.2014, 0.1853], ["O", "9b", 0.0066, 0.8117, 0.6867], ["O", "9b", 0.0269, 0.1838, 0.9093], ["O", "9b", 0.0199, 0.8345, 0.4112], ["O", "9b", 0.15, 0.6889, 0.4701], ["O", "9b", 0.1466, 0.4598, 0.9686], ["O", "9b", 0.1603, 0.4825, 0.2442], ["O", "9b", 0.1701, 0.6957, 0.7455]], "relaxed_in": "r²SCAN+U (U = 2.5 eV on Fe)", "starting_structure": "a calculated one from the Materials Project"}, "values": {"gap_slope_with_pressure_meV_per_GPa": null, "gap_slope_with_log_volume_eV": null, "least_direct_gap_slope_with_log_volume_eV": null, "log_moment_slope_with_log_volume": null, "hydrostatic_bulk_modulus_GPa": null}, "ground_state": {"method": "r²SCAN+U", "program": "dft", "energy_above_hull_meV_per_atom": 9, "band_gap_eV": 2.74, "band_gap_with_spin_orbit_eV": 2.72, "magnetic_order": "ferrimagnetic"}, "notes_on_the_results": {"notes": ["Under pressure the structure rearranges, with atoms moving by up to 0.16 Å, so the numbers that follow may be far off, and don't count as results. With 2% less and more volume (steps of 0.02 in ln V), and the shape and atoms relaxed, in the same magnetic order, the pressure changes by +1.54 and −2.57 GPa, which is a bulk modulus of 103 GPa. Each 1% of volume changes a by 0.38% and c by 0.25%. The r²SCAN+U gap changes by +212 meV when squeezed and by −122 meV when stretched. Those make no single slope. The squeezed side alone gives a dE/d ln V of −10.59 eV and the stretched side −6.12, and neither counts as a result. The least direct gap changes by +216 meV when squeezed and by −122 meV when stretched. Those make no single slope. The squeezed side alone gives a dE/d ln V of −10.78 eV and the stretched side −6.12, and neither counts as a result. The integral of the spin density's size, which is 0.41 μB per atom, changes by 0.00% when squeezed and by +0.03% when stretched, so d ln m/d ln V is 0.01. The net moment doesn't change."]}, "run_times": {"this_property": ["r²SCAN+U relaxation in a fixed cell, 7 runs (36 atoms, 98 k-points, spin-polarised): from 70 s (5 steps) to 2.7 min (7 steps) on 16 vCPUs, summing to 13 min.", "r²SCAN+U single point with band energies, 3 runs (36 atoms, 98 k-points, bands at 32 k-points, spin-polarised): 54 to 68 s each on 16 vCPUs (AMD EPYC), summing to 3.1 min.", "Together these used 4.2 vCPU-hours."]}}